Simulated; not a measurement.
{"formula": "Dy3SbO3", "space_group": "C2/m", "property": "elastic stiffness", "method": {"name": "r²SCAN, from the stresses under strains of about 1% with the atoms relaxed, at 0 K", "program": "our DFT code", "known_error": "In our tests of r²SCAN on semiconductors and insulators without moments, the bulk modulus was typically 6% from the measured one (167 crystals), and the shear modulus 4%, mostly too high (57)."}, "notes": ["The constants are the independent ones, in Voigt's notation, with x along a and y in the plane of a and b.", "The first three moduli are a polycrystal's, as Hill's means of Reuss's and Voigt's bounds, and they give the sound speeds and the Debye temperature. The hydrostatic bulk modulus is a single crystal's, in the limit of zero pressure. The minimum conductivity is Cahill's estimate of what vibrations alone would carry in the same solid fully disordered, at high temperature, and isn't the crystal's.", "An elastically stable crystal can still have unstable vibrations.", "With 4f held in the core, any softening from those electrons' order or their response to a strain is left out. In our tests on 19 such crystals of trivalent lanthanides, eight of them elements, the bulk modulus was typically 4% from the measured one.", "The values leave out spin–orbit coupling.", "The remaining notes are on the crystal's structure and ground state.", "Dy is calculated as trivalent, with its 4f electrons held in the core, so their moment and levels are left out. Its PAW file is pslibrary's, regenerated with an added f projector that was set by agreement with VASP.", "The ground state's values with spin–orbit coupling are our DFT code's without it, plus the changes that VASP finds in r²SCAN, since our DFT code can't add it with our PAW files that hold 4f electrons in the core."], "structure": {"cell": {"a": 13.045, "b": 3.853, "c": 11.672, "beta": 118.55}, "sites": [["Dy", "4i", 0.1203, 0, 0.4414], ["Dy", "4i", 0.129, 0, 0.9001], ["Dy", "4i", 0.3442, 0, 0.7934], ["Sb", "4i", 0.3802, 0, 0.3189], ["O", "4i", 0.063, 0, 0.195], ["O", "4i", 0.3106, 0, 0.5908], ["O", "4i", 0.3376, 0, 0.9865]], "relaxed_in": "r²SCAN", "starting_structure": "a calculated one from the Materials Project"}, "values": {"bulk_modulus_GPa": 110, "shear_modulus_GPa": 49.7, "young_modulus_GPa": 130, "poisson_ratio": 0.3, "elastically_stable": true, "elastic_constants_GPa": {"C11": 172, "C12": 82.8, "C13": 67.0, "C22": 209, "C23": 82.2, "C33": 160, "C44": 44.5, "C55": 53.4, "C66": 50.1, "C15": 6.5, "C25": 3.9, "C35": -8.7, "C46": 1.9}, "density_g_per_cm3": 8.47, "hydrostatic_bulk_modulus_GPa": 109, "bulk_modulus_bounds_GPa": [109, 112], "shear_modulus_bounds_GPa": [49.2, 50.2], "universal_anisotropy_index": 0.12, "bulk_over_shear_modulus": 2.22, "young_moduli_along_x_y_z_GPa": [129, 150, 117], "linear_compressibilities_along_x_y_z_per_TPa": [3.39, 1.93, 3.84], "longitudinal_sound_speed_km_per_s": 4.57, "transverse_sound_speed_km_per_s": 2.42, "mean_sound_speed_km_per_s": 2.71, "debye_temperature_K": 305, "minimum_lattice_thermal_conductivity_W_per_m_K": 0.75}, "ground_state": {"method": "r²SCAN", "program": "our DFT code", "energy_above_hull_meV_per_atom": 34, "magnetic_order_without_4f_moments": "none"}, "notes_on_the_results": {"notes": ["The remaining notes are on the crystal's structure and ground state.", "At its size, the gap in r²SCAN is typically 20 to 40% too narrow, by our tests, and can be under half the real one."]}, "run_times": {"this_property": ["Our DFT code, r²SCAN relaxation in a fixed cell for the elastic constants, 9 runs (14 atoms, 225 k-points): from 25 s (3 steps) to 57 s (5 steps) on 16 vCPUs (AMD EPYC), summing to 5.6 min."]}}